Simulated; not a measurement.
{"formula": "AgSn5", "space_group": "Cmmm", "property": "optical response and colour of a metal", "method": {"name": "r²SCAN", "program": "dft", "known_error": "In our tests on 21 metals, its reflectance near 633 nm missed the measured one by 4 percentage points in the median, but by 19 to 28 in copper, TiN and AuAl₂, and in an earlier test by 38 in VN."}, "notes": ["The spectrum is that of independent particles, without local fields or spin–orbit coupling. The free electrons' damping isn't calculated, but taken as 0.1 eV. The transitions between bands are smeared by 0.1 eV, and their lifetimes, which would smooth peaks and dips, are left out.", "A reflectance is a flat surface's at normal incidence, and the colour is that of its mirror reflection in daylight. They and ε are means over polarisations. The film is free-standing and has that mean ε, and the sunlight is AM1.5G. The sphere is far smaller than the wavelength, and a value for a range is a mean over photon energy.", "The lowest plasmon is taken as the first energy at which ε₁ rises through zero with an ε₂ under 2, or under 5 if that zero is sharp. The strongest peak of energy loss can lie far higher. Over 8 eV ε₁ often grazes zero, so the plasmon can be many eV wide, and another zero could have counted. Its energy hasn't been tested against measurement.", "The remaining notes are on the crystal's structure and ground state.", "r²SCAN puts grey tin, the reference for Sn, about 0.1 eV per atom too far below white tin, the metal (against the real difference in Mehl et al., arXiv:2010.07168). So a metal's formation energy can be about 0.1 eV too high for each Sn atom, as our fit to measured intermetallics also finds, with a wide scatter. That changes its energy above the hull only where elemental Sn is a competing phase."], "structure": {"cell": {"a": 4.526, "b": 15.999, "c": 4.292}, "sites": [["Ag", "2a", 0, 0, 0], ["Sn", "2c", 0.5, 0, 0.5], ["Sn", "4i", 0, 0.3272, 0], ["Sn", "4j", 0, 0.144, 0.5]], "relaxed_in": "r²SCAN", "starting_structure": "a calculated one from the Alexandria database"}, "values": {"unscreened_plasma_energy_of_free_electrons_eV": 8.04, "least_unscreened_plasma_energy_over_polarisations_eV": 6.87, "polarisation_of_plasmon_and_onset": "along a", "lowest_plasmon_eV": 12.72, "interband_onset_eV": null, "reflectance_percent": {"450 nm": 81, "550 nm": 82, "633 nm": 83, "650 nm": 83}, "permittivity_at_633_nm": {"ε1": -35, "ε2": 28}, "interband_ε2": {"0.5 eV": 132, "0.75 eV": 74, "1 eV": 58, "1.25 eV": 51, "1.5 eV": 48, "2 eV": 26, "3 eV": 10, "5 eV": 2.4}, "plasmonic_quality_−ε1/ε2_at_633_nm": 1.3, "colour_CIELAB": {"L*": 93, "a*": 0, "b*": 1, "C*": 1}, "sunlight_absorbed_by_an_opaque_piece_percent": 17, "daylight_through_a_10_nm_film_percent": 12, "width_of_hyperbolic_range_eV": 0.0, "absorption_of_a_small_sphere_in_water_um2_per_um3": {"400 to 700 nm": 5.9, "700 to 1350 nm": 1.7}, "mean_interband_ε2_from_800_to_2500_nm": 66}, "ground_state": {"method": "r²SCAN", "program": "dft", "energy_above_hull_meV_per_atom": 239, "magnetic_order": "none"}, "notes_on_the_results": {"notes": ["The free electrons' plasma energy is 8.04 eV (9.5 along a, 6.9 along b and 7.5 along c). The plasmon is given for light polarised along a, where the crystal conducts best. With the transitions between bands, the lowest plasmon lies at 12.72 eV, where that polarisation's ε₁ rises through zero and ε₂, with the free electrons' part, is 0.32.", "For light polarised along a, the ε₂ of the transitions between bands is already over 1 at 0.3 eV, the lowest energy that is looked at, so no onset is given. A clear window, in which it stays under 1 just above the plasmon, is looked for only where the plasmon lies under 5 eV.", "At 633 nm, depending on the polarisation, it reflects 88% along a, 81% along b and 78% along c, a contrast of 10 points.", "The absorption of a small sphere of it in water has no strong, clear peak between 0.5 and 5 eV, but rises to 95 μm² per μm³ by 5 eV. The sphere's plasmon needs ε₁ near −3.5 and a small ε₂."]}, "run_times": {"this_property": ["r²SCAN single point with independent-particle optics (6 atoms, 400 k-points, 100-point k-mesh for the optics, 91 bands, k·p interpolation between the k-points): 45 s on 4 vCPUs (AMD EPYC)."]}}